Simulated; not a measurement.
{"formula": "AgNb3O8", "space_group": "Ibam", "property": "point defect", "of": {"defect": "C on O's site", "site": ["O", "8j", 0.0125, 0.1682, 0]}, "method": {"name": "HSE06 supercell at one k-point, with the atoms held where r²SCAN left them after a search in PBEsol, and corrected for its size", "program": "VASP 6.6.1, with our DFT code for the band gap and the permittivities, and pydefect 0.10.1 for the correction", "known_error": "Only two deep acceptors' levels were checked, which were 0.06 and 0.13 eV deeper than measured."}, "notes": ["In such a compound of Nb, HSE06's gap may be too wide as well as too narrow, and the levels' depths err with it.", "The remaining notes are on the crystal's structure and ground state.", "The measured crystal that matches it was made under high pressure, and may be only metastable at normal pressure.", "A real form can lie above another if it is made at high pressure or temperature. DFT can also misrank two forms, as r²SCAN puts rutile above anatase, and hcp Co above bcc.", "r²SCAN puts Cu's and Ag's filled d levels too high, so such a compound's gap is typically 0.8 to 1.5 eV too narrow, and can close."], "caution": "Some of these results are doubtful; see the notes after them.", "structure": {"cell": {"a": 7.399, "b": 10.355, "c": 7.049}, "sites": [["Ag", "4a", 0, 0, 0.25], ["Nb", "4b", 0.5, 0, 0.25], ["Nb", "8j", 0.245, 0.2338, 0], ["O", "8j", 0.0125, 0.1682, 0], ["O", "8j", 0.1094, 0.5746, 0], ["O", "16k", 0.1925, 0.3581, 0.1994]], "relaxed_in": "r²SCAN", "starting_structure": "a measured one from the Crystallography Open Database"}, "values": {"host_band_gap_eV": 3.04, "stable_charges": [4, 2, -2], "further_charges_may_be_stable": true, "transition_levels": [{"charges": "+4/+2", "above_valence_band_eV": 2.22, "below_conduction_band_eV": 0.82}, {"charges": "+2/-2", "above_valence_band_eV": 2.26, "below_conduction_band_eV": 0.78}]}, "ground_state": {"method": "r²SCAN", "program": "our DFT code", "energy_above_hull_meV_per_atom": 9, "magnetic_order": "none"}, "notes_on_the_results": {"notes": ["Charges from +4 to −2 were calculated, in a supercell of 96 atoms whose images lie 10.2 Å apart. There, at one k-point, VASP relaxed 26 defect structures with PBEsol, and then, with r²SCAN, the best at each charge that the defect held. A relaxation stops, often at its first step in the second functional, once it is predicted to gain under 4 meV more in the first or 8 meV in the second, and that gain is counted. One that runs out of steps may have up to 50 meV left. The size correction (after Kumagai and Oba) uses a static permittivity of 24 to 75 by axis. Of three sites it is on the one that is lowest at a charge of −2, by 0.84 and 1.52 eV in PBEsol. Its other charges were started only there, and on another site its levels may differ.", "VASP then ran HSE06 on eight of the defect's structures and on the perfect cell, with the atoms held. Those are the states that were stable in r²SCAN or might become so, and the hybrid hasn't tested any other charge. The valence-band top is the perfect cell's highest level, moved by r²SCAN's step from its k-point to the true top, and the gap of 3.0 eV is HSE06's by our DFT code.", "As the Fermi level rises through the gap, the defect's charge goes from +4 to +2, then −2. (+4/+2) lies 2.22 eV above the valence-band top and 0.82 eV below the conduction-band bottom. It takes more than one electron at once, but there the charge +3 lies 0.03 eV higher, so near that a negative U isn't shown. (+2/−2) lies 2.26 eV above the valence-band top and 0.78 eV below the conduction-band bottom. It takes more than one electron at once (negative U), and there the charge +1 lies 0.74 eV higher by a hydrogen-like estimate, 0 lies 0.58 eV higher and −1 lies 0.59 eV higher.", "Counting from the valence-band top, the study from r²SCAN's energies, in the same gap, has (+4/+3) at 2.18 eV; (+3/+2) at 2.19 eV; (+2/−2) at 2.21 eV.", "At a charge of −2, it has 2 Nb at 1.95 to 2.03 Å and 2 Ag at 2.20 Å, where O had 2 Nb at 1.85 to 2.22 Å, and lies 0.3 Å off the site. At a charge of +2, it has 2 O at 1.31 Å, where O had 2 Nb at 1.85 to 2.22 Å, and lies 1.4 Å off the site, and 2 O atoms have moved 2.1 to 2.6 Å towards the defect's site. At a charge of +4, it has 2 O at 1.31 Å, where O had 2 Nb at 1.85 to 2.22 Å, and lies 1.4 Å off the site, and 2 O atoms have moved 1.9 to 2.5 Å towards the defect's site.", "No charge more positive than +4 was calculated, though it may reach one, so a level may be missing. Only the nearest neighbours are listed, so longer bonds may be left out.", "The remaining notes are on the crystal's structure and ground state.", "The crystal lies 9 meV per atom above another structure of this formula, one built by analogy with a form of AgTa₃O₈, in space group P2_1/c."]}, "run_times": {"this_property": ["Our DFT code, r²SCAN single point (24 atoms, 45 k-points): 9 s on 4 vCPUs (Intel Xeon).", "Our DFT code, HSE06 single point with band energies (24 atoms, 45 k-points, bands at 2 k-points): 2.2 min on 16 vCPUs (Intel Xeon).", "Our DFT code, r²SCAN single point with band energies (24 atoms, 4×4×4 k-mesh, bands at 4 k-points): 19 s on 4 vCPUs (Intel Xeon).", "Our DFT code, r²SCAN DFPT Γ-point phonons, permittivity and Born charges with their ground state (24 atoms, 72 k-points, 192-point k-mesh for the field's response in a reduced basis): 39 min on 16 vCPUs (Intel Xeon).", "pydefect, finite-size charge corrections, 38 runs: 2 to 8 s each on 4 vCPUs (AMD EPYC), summing to 2.2 min.", "Its runs, timed or not, include those on the perfect crystal, and the semilocal search for the defect's structures."]}}